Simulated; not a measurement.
{"formula": "Hf3ZrO8", "space_group": "P-1", "property": "point defect", "of": {"defect": "Hf on Zr's site"}, "method": {"name": "HSE06 supercell at one k-point, with the atoms held where r²SCAN left them after a search in PBEsol, and corrected for its size", "program": "VASP 6.6.1, with our DFT code for the band gap and the permittivities, and pydefect 0.10.1 for the correction", "known_error": "This sort of defect wasn't checked systematically, but donors' levels deeper than 0.1 eV were 0.3 eV from measured ones on average, and anion vacancies' 0.5 eV."}, "notes": ["Charges from +2 to −2 were calculated, in a supercell of 96 atoms whose images lie 10.6 Å apart. There, at one mean-value k-point, away from Γ, VASP relaxed 15 defect structures with PBEsol, and then, with r²SCAN, the best at each charge that the defect held. A relaxation stops, often at its first step in the second functional, once it is predicted to gain under 4 meV more in the first or 8 meV in the second, and that gain is counted. One that runs out of steps may have up to 50 meV left. The size correction (after Kumagai and Oba) uses a static permittivity of 15 to 21 by axis.", "VASP then ran HSE06 on three of the defect's structures and on the perfect cell, with the atoms held. Those are the states that were stable in r²SCAN or might become so, and the hybrid hasn't tested any other charge. The valence-band top is the perfect cell's highest level, moved by r²SCAN's step from its k-point to the true top, and the gap of 5.5 eV is HSE06's by our DFT code. These values leave out spin–orbit coupling, which hardly changes the ground state's gap.", "Where Hf has a partly filled d or f shell, its levels are less sure, since its structures and spins are r²SCAN's, and a hybrid too can misplace such a shell.", "An electron that might trap itself beside it wasn't sought. This Hf has no valence electron left to give once the defect's charge is 0, so at +2 the further holes are on the host's atoms, some of which may have formed a new bond. Only the nearest neighbours are listed, so longer bonds may be left out.", "The remaining notes are on the crystal's structure and ground state.", "The gap in r²SCAN is typically 20 to 30% too narrow, by our tests."], "caution": "Some of these results are doubtful; see the notes after them.", "structure": {"cell": {"a": 5.124, "b": 5.304, "c": 10.385, "alpha": 89.94, "beta": 89.92, "gamma": 80.54}, "sites": [["Hf", "2i", 0.2232, 0.2082, 0.4791], ["Hf", "2i", 0.2236, 0.2084, 0.9794], ["Hf", "2i", 0.2244, 0.7089, 0.7712], ["Zr", "2i", 0.224, 0.7088, 0.2711], ["O", "2i", 0.0497, 0.9791, 0.1281], ["O", "2i", 0.0504, 0.4769, 0.1206], ["O", "2i", 0.0526, 0.9777, 0.6284], ["O", "2i", 0.0536, 0.4797, 0.6207], ["O", "2i", 0.4289, 0.3458, 0.8335], ["O", "2i", 0.4303, 0.342, 0.3333], ["O", "2i", 0.4306, 0.844, 0.4175], ["O", "2i", 0.4314, 0.8451, 0.9164]], "relaxed_in": "r²SCAN", "starting_structure": "an ordered model of a disordered alloy, made by putting other elements into a structure from the Materials Project or the Crystallography Open Database and relaxing it with the learned potential PET-OMat"}, "values": {"host_band_gap_eV": 5.51, "stable_charges": null, "transition_levels": [{"charges": "+2/0", "above_valence_band_eV": null, "below_conduction_band_eV": null}]}, "ground_state": {"method": "r²SCAN", "program": "our DFT code", "energy_above_hull_meV_per_atom": 0, "magnetic_order": "none"}, "notes_on_the_results": {"notes": ["The study in r²SCAN has these doubts. A hole traps itself beside it by 0.43 eV, and in the perfect crystal by 0.39 eV, so the defect hardly binds it, and the energy and levels at a charge of +1 aren't counted. Whether a charge more positive than 0 is stable isn't known, since that turns on an energy that this method can't give. The hybrid ran only on its structures, so a level beside a charge of +1 isn't settled here either.", "As the Fermi level rises through the gap, the defect's charge seems to go from +2 to 0. (+2/0) isn't settled, and came out 0.49 eV above the valence-band top and 5.02 eV below the conduction-band bottom. It takes more than one electron at once (negative U), and there the charge +1 lies 0.35 eV higher. No negative state was found to be stable in the gap.", "Counting from the valence-band top, the study from r²SCAN's energies, in the same gap, has (+2/+1) unsettled at 0.33 eV; (+1/0) at 0.43 eV. That study's energy at a charge of +1 isn't plain r²SCAN's, whose self-interaction tends to spread a carrier. The trapped hole's energy is taken from its orbital, as calculated in the same structure without that carrier. Not all of that study's levels are settled.", "At a charge of 0, it has 7 O at 2.04 to 2.25 Å, where Zr had 7 O at 2.05 to 2.26 Å. At a charge of +2, it has 7 O at 2.04 to 2.30 Å, where Zr had 7 O at 2.05 to 2.26 Å, and one O atom has moved 0.9 Å off its site.", "At a charge of +2, HSE06 leaves a force of 1.0 eV/Å, net of any in the perfect cell, on an atom, so that state might gain up to some tenths of an eV by relaxing. With self-interaction taken out, the study in r²SCAN traps a hole 0.43 eV from the valence-band top, at a charge of +1. Methods can differ by half an eV or more on such a carrier, even on one structure.", "HSE06 often makes so wide a gap too narrow, by a few tenths of an eV or, in the widest, by over 2 eV, so levels may lie further from one edge or both than is given, and one just inside the true gap may be missed."]}, "run_times": {"this_property": ["Our DFT code, r²SCAN single point (24 atoms, 40 k-points): 18 s on 4 vCPUs (AMD EPYC).", "Our DFT code, HSE06 single point with band energies (24 atoms, 18 k-points, bands at 2 k-points): 1.8 min on 16 vCPUs (AMD EPYC).", "Our DFT code, r²SCAN single point with band energies (24 atoms, 72 k-points, bands at 4 k-points): 12 s on 16 vCPUs (AMD EPYC).", "Our DFT code, r²SCAN DFPT Γ-point phonons, permittivity and Born charges with their ground state (24 atoms, 40 k-points, further k-points of its own for the field's response): 94 s on 16 vCPUs (AMD EPYC).", "pydefect, finite-size charge corrections, 22 runs: 2 to 7 s each on 4 vCPUs (AMD EPYC), summing to 68 s.", "Its runs, timed or not, include those on the perfect crystal, and the semilocal search for the defect's structures."]}}